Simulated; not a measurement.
{"step": "Ir(CH2CHCH)* → Ir* + CH2CHCH*", "face": "IrAl(110)", "about": "Part of a network of reactions for the thermal atomic layer deposition of IrAl on itself. The slab was cut from the crystal at rev-vdW-DF2's lattice (a = 3.006 Å), and is 6.5 Å thick, with its lowest 50% of atoms held and Al and Ir outermost. In rev-vdW-DF2 it had the lowest surface energy, by only 1 to 3%, of 8 endings of 5 low-index faces that aren't polar, each in its smallest cell, at chemical potentials midway between those of the film's equilibria with its two neighbouring solids. In rev-vdW-DF2's tests of this slab with Cl, CO and an adatom, a finer k-mesh than the energies' moved an energy of adsorption by up to 0.04 eV (2.2%), a wider cell (where the site was the same) by 0.02 eV (1.0%), and more held layers by 0.08 eV (4.1%), where the percentages are of those energies' mean size.", "method": "Plane-wave PAW DFT in our DFT code. rev-vdW-DF2 made the structures and vibrations, from starts that learned potentials proposed, and r²SCAN+rVV10, optB88-vdW and RPBE are single points on those structures. optB88-vdW is close kin to rev-vdW-DF2, so their agreement shows little, and RPBE has no dispersion, so it binds large fragments too weakly. A star marks what is adsorbed. Each fragment is alone in its cell on a clean face, where a film that grows is crowded and rough. Energies are electronic, with no zero-point energy unless they say so. The slab is Al32Ir32, with its lowest 32 atoms held, in a cell of 1.02 nm² by 22.5 Å, with a dipole correction. Its k-mesh is 2×2 shifted for structures and 3×3 for energies, which are extrapolated from a Gaussian smearing of 0.2 eV. Each energy had a search for lower electronic states. rev-vdW-DF2's also tested for a magnet, and the other methods have spin only where it found one. Wavenumbers are with the slab held still, so by the reduced mass the stretch of a bond to one of its atoms is too low, by up to about half where that atom is much the lighter. Reactants and products are each at their lowest found, and apart, from runs that aren't among those timed here. Atoms count as bonded within 1.22 times the sum of their covalent radii plus 0.1 Å, and hollows of different stacking aren't told apart.", "search": "The learned potential PET-MAD began 32 scans, and refined the lowest, which it also tried at 24 other places. Another learned potential climbed from 32 copies of the lowest tops. DFT tried 3 of the lowest paths, and a lower one may exist. Moves between sites and conformers are taken to be faster than the step. One calculator jumped between all these structures, which is the likely cause of any warning on its trajectory's energy.", "known_errors": ["Against 15 barriers of small molecules on Ru, Rh, Ir and NiAl, derived from measurements (three are those of functionals that match molecular beams, one of them RPBE), the mean absolute error was 0.41 eV (46% of the mean size) in rev-vdW-DF2, 0.50 (55%) in r²SCAN+rVV10, 0.35 (39%) in optB88-vdW and 0.16 (18%) in RPBE. On average rev-vdW-DF2 put the 7 from the gas 0.56 eV (77%) too low, the 5 splittings on the surface 0.29 eV (31%) too low and the 3 recombinations 0.28 eV (22%) too high. In rev-vdW-DF2, 29 differences between them of over 0.2 eV (0.87 on average) were 58% off, and 86% had the right sign. So rev-vdW-DF2 missed our pass mark (0.2 eV and 25%, with differences under 50% off and 85% right in sign). RPBE met it. Trends between faces are barely tested. No measured case had a halogen, a precursor or a large ligand, or was on Mo or a silicide.", "In all 26 whole reactions that were checked against tabulated enthalpies (of metal halides, carbonyls and RuO₄), all four methods put the way from the gaseous precursor to the film too far uphill, by a mean 1.6 to 1.9 eV a molecule (47% to 57% of the mean size). Their spread doesn't show this error, and how it's shared among the steps is unknown.", "A random 162 steps were searched again on PET-MAD alone, about three times as hard and from another seed. In rev-vdW-DF2 its top was over 0.1 eV lower (about 14% of a typical barrier) in 24, and that much higher in 11. Only 10 of the lower ones were converged saddles that lead to the products, and those were at most 0.5 eV lower.", "As a test of the program alone, VASP made r²SCAN+rVV10 single points on the same structures for 1099 steps of smaller fragments without spin. Its barriers differed from our DFT code's by a mean 0.004 eV (0.6% of their mean size), and by at most 0.03."], "outcome": "The top is a saddle that was converged on DFT's forces, with a negative curvature along its mode. DFT relaxations from its two sides gave the structures before and after it. Those could stop at 0.05 eV/Å, so either may be a shelf and no true minimum.", "top_above_the_reactants_eV": {"rev-vdW-DF2": 1.24, "r²SCAN+rVV10": 1.31, "optB88-vdW": 1.24, "RPBE": 1.46, "range": "0.22 eV, 17% of their mean size (0.07 eV without RPBE)"}, "reaction_energy_eV": {"rev-vdW-DF2": 0.93, "r²SCAN+rVV10": 1.03, "optB88-vdW": 0.86, "RPBE": 1.03, "range": "0.17 eV, 18% of their mean size (0.17 eV without RPBE)", "signs": "agree"}, "rates": {"about": "By transition-state theory, at kT/h over the highest in free energy of the top and the two sides, with no tunnelling, diffusion or count of equivalent paths. Where two fragments meet, a constant is per site, and is to be multiplied by both coverages. The adsorbate's atoms vibrate harmonically on a rigid slab, with imaginary modes and those under 50 cm⁻¹ raised to that, which understates the entropy of what is loosely bound.", "°C": [200, 300, 400], "forward": {"rev-vdW-DF2_zero_point_change_to_the_top_eV": -0.06, "rev-vdW-DF2_prefactor_over_the_top_at_300_°C_per_s": "1.0e+13", "log10_rate_constant_per_s": {"rev-vdW-DF2": [0.3, 2.6, 4.2], "r²SCAN+rVV10": [-0.4, 2.0, 3.7], "optB88-vdW": [0.3, 2.6, 4.2], "RPBE": [-2.0, 0.7, 2.6], "range": [2.3, 1.9, 1.6], "range_without_RPBE": [0.7, 0.6, 0.5]}}, "backward": {"rev-vdW-DF2_zero_point_change_to_the_top_eV": -0.03, "rev-vdW-DF2_prefactor_over_the_top_at_300_°C_per_s": "4.6e+12", "log10_rate_constant_per_s": {"rev-vdW-DF2": [9.6, 10.1, 10.5], "r²SCAN+rVV10": [10.0, 10.5, 10.8], "optB88-vdW": [8.9, 9.5, 10.0], "RPBE": [8.3, 9.1, 9.7], "range": [1.7, 1.4, 1.1], "range_without_RPBE": [1.1, 1.0, 0.8]}}}, "in_rev-vdW-DF2": {"apart": {"Ir(CH2CHCH)*": "Ir to 2 Al and 2 Ir; C to 1 Ir", "Ir*": "Ir to 2 Al and 2 Ir", "CH2CHCH*": "C to 1 Al and 1 Ir; C to 1 Al; C to 1 Ir"}, "along_the_path": {"before": {"eV_against_the_top_on_the_structures_mesh": -1.0, "parting_Ir1–C2_Å": 2.01, "bonded": "Ir to 2 Al and 2 Ir; C to 1 Ir (×3)"}, "top": {"eV_against_the_top_on_the_structures_mesh": 0.0, "parting_Ir1–C2_Å": 3.0, "bonded": "Ir to 2 Al and 2 Ir; C to 1 Al and 1 Ir; C to 1 Ir (×2)"}, "after": {"eV_against_the_top_on_the_structures_mesh": -0.01, "parting_Ir1–C2_Å": 3.23, "bonded": "Ir to 2 Al and 2 Ir; C to 1 Al and 1 Ir; C to 1 Ir (×2)"}}, "at_the_top": {"bonds_to_the_slab_Å": {"Ir1–Al(s)": [2.33, 2.35], "Ir1–Ir(s)": [2.67, 2.68], "C2–Ir(s)": [2.06], "C2–Al(s)": [2.39], "C4–Ir(s)": [2.39], "C6–Ir(s)": [2.17]}, "own_bonds_Å": {"C2–H3": 1.1, "C2–C4": 1.44, "C4–H5": 1.1, "C4–C6": 1.45, "C6–H7": 1.1, "C6–H8": 1.09}, "bader_charge_e": -1.58, "bader_charges_e": {"Ir1": -1.07, "C2": -0.39, "H3": 0.03, "C4": -0.11, "H5": 0.04, "C6": -0.15, "H7": 0.02, "H8": 0.04}, "work_function_eV": {"clean": 5.22, "with_it": 4.63}, "d_band_centre_of_the_bonded_atoms_when_clean_eV": -1.69, "largest_move_of_a_slab_atom_Å": 0.25, "wavenumbers_cm-1": "105i 77 106 120 146 169 243 410 445 571 666 800 878 950 1005 1043 1181 1227 1348 1407 2890 2958 2979 3042", "structure_Å": "Ir1 0.00 0.00 1.50; C2 2.82 -1.00 1.69; H3 3.13 -1.88 2.29; C4 3.53 0.20 2.03; H5 4.46 0.08 2.61; C6 3.01 1.55 1.96; H7 1.93 1.66 2.16; H8 3.61 2.31 2.47; Al(s) -0.94 -1.46 -0.06; Al(s) 0.95 1.39 -0.14; Ir(s) -1.69 1.20 -0.18; Ir(s) 1.80 -1.18 -0.09; Al(s) 4.42 -1.31 -0.06; Ir(s) 3.56 1.24 -0.12"}}, "run_times": ["a search for a fragment's poses with the learned potential PET-MAD (72 atoms): 638 s on 16 vCPUs (Intel Xeon).", "a search for a step's saddles with the learned potential PET-MAD, 2 runs (72 atoms): 537 to 1,297 s each on 16 vCPUs (AMD EPYC).", "rev-vdW-DF2 search for a saddle and its ends in our DFT code, with the learned potential PET-MAD choosing the steps, 3 runs (72 atoms): 397 to 4,546 s each on 16 vCPUs (Intel Xeon).", "rev-vdW-DF2 relaxation of a slab in our DFT code (64 atoms): 18 s on 16 vCPUs (AMD EPYC).", "rev-vdW-DF2 single point on a slab in our DFT code, with a search for lower electronic states, 3 runs (64 to 72 atoms): 18 to 460 s each on 16 vCPUs (AMD EPYC, Intel Xeon).", "r²SCAN+rVV10 single point on a slab in our DFT code, with a search for lower electronic states, 2 runs (64 to 72 atoms): 67 to 222 s each on 16 vCPUs (AMD EPYC).", "optB88-vdW single point on a slab in our DFT code, with a search for lower electronic states, 2 runs (64 to 72 atoms): 24 to 94 s each on 16 vCPUs (AMD EPYC, Intel Xeon).", "RPBE single point on a slab in our DFT code, with a search for lower electronic states, 2 runs (64 to 72 atoms): 18 to 95 s each on 16 vCPUs (AMD EPYC, Intel Xeon).", "searches for saddles and their ends with a learned potential, and not DFT (72 atoms): 8 s on one shared H100.", "rev-vdW-DF2 force constants of an adsorbate by finite differences in our DFT code, 2 runs (72 atoms): 243 to 1,281 s each on 16 vCPUs (AMD EPYC, Intel Xeon)."]}